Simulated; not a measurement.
{"formula": "C14H14N4O4Zn", "space_group": "Cc", "property": "relaxed structure and formation energy", "method": {"name": "r²SCAN+rVV10", "program": "dft", "known_error": "On molecular and organic crystals with hydrogen in our tests, none with a Hubbard U, it put 14 formation energies 0.1 eV per atom below their measured enthalpies, and made volumes 5% too small, on average. Its competing phases and elements may have used any of our builds. Put on one zero, their energies agreed within 0.13 meV per atom in nine of ten, but about one magnetic run in fifty ended in another state."}, "notes": ["The hull is built from a list of measured and predicted phases of these elements, in the same method. Most of those were relaxed by a learned potential and then loosely by DFT, which in a few left the potential's cell as it was.", "The formation energy leaves out zero-point energy, which matters with so much hydrogen, and in our tests those of compounds rich in N–H bonds lay 0.06 to 0.19 eV per atom below their measured enthalpies.", "An organic compound can lie far above the hull and still keep, since its bonds change only over high barriers.", "The groups are judged by their atoms' distances, and leave out bonds to metals.", "A label such as C1 counts that element's sites, in the structure's order.", "The formation energy is relative to hcp Zn, graphite, O₂ molecules, N₂ molecules and H₂ molecules.", "Our list of phases has no other structure of this formula, so none was compared.", "The gap in r²SCAN+rVV10 is typically 20 to 30% too narrow, by our tests."], "caution": "Some of these results are doubtful; see the notes after them.", "values": {"formation_energy_eV_per_atom": -0.284, "energy_above_hull_meV_per_atom": 191, "cohesive_energy_eV_per_atom": 4.96, "band_gap_eV": 3.49, "gap_is_direct": true, "least_direct_gap_eV": 3.49, "density_g_per_cm3": 1.63, "volume_Å3_per_atom": 10.09, "magnetic_order": "none", "covalent_groups_of_non_metals_per_formula_unit": {"C10H10N4": 1, "C4H4O4": 1}, "dimensions_of_bonding": 3, "is_polar": true, "nearest_neighbours_Å": {"N–H": 1.03, "C–H": 1.08, "C–O": 1.23, "C–N": 1.34, "Zn–O": 1.96}, "neighbours": {"Zn": "4 O (2 at 1.96 to 1.99 and 2 at 2.75 to 2.80 Å) and 2 N at 2.00 and 2.02 Å", "C1, C6, C10 and C12": "1 H at 1.08 Å and 2 C at 1.37 to 1.41 Å (C–C–C 119°)", "C2, C3, C7 and C13": "1 H at 1.08 to 1.09 Å, 1 N at 1.34 to 1.35 Å and 1 C at 1.37 to 1.38 Å (N–C–C 123°)", "C4 and C11": "2 O at 1.23 to 1.31 Å (122 to 123° apart) and 1 C at 1.51 Å", "C5 and C8": "2 H at 1.09 to 1.10 Å (106 to 107° apart) and 2 C at 1.51 Å (C–C–C 113 to 114°)", "C9 and C14": "1 N at 1.36 Å and 2 C at 1.40 to 1.41 Å", "O1 and O4": "1 C at 1.27 to 1.31 Å and 1 Zn at 1.96 to 1.99 Å (C–O–Zn 110 to 111°)", "O2": "1 C at 1.23 Å", "O3": "1 C at 1.25 Å and 1 Zn at 2.75 Å (C–O–Zn 75°)", "N1 and N4": "2 C at 1.34 to 1.35 Å (118° apart) and 1 Zn at 2.00 to 2.02 Å", "N2 and N3": "1 H at 1.03 Å, 1 C at 1.36 Å and 1 N at 1.39 Å (C–N–N 119 to 120°)", "H1, H2, H3, H4, H5, H6, H7, H8, H9, H10, H12 and H13": "1 C at 1.08 to 1.10 Å", "H11": "1 N at 1.03 Å, facing 1 O at 1.72 Å (N–H···O 167°)", "H14": "1 N at 1.03 Å, facing 1 O at 1.82 Å (N–H···O 158°)"}, "shortest_distances_of_other_pairs_Å": {"Zn–C": 2.7}, "lowest_mixture_of_other_formulas": [{"formula": "C", "share_of_atoms": 0.351}, {"formula": "NH4CH2O2N", "space_group": "Ibam", "share_of_atoms": 0.297, "formation_energy_eV_per_atom": -0.731, "structure_is_from": "the Materials Project"}, {"formula": "NH3·H2O", "space_group": "Pbca", "share_of_atoms": 0.189, "formation_energy_eV_per_atom": -0.675}, {"formula": "NH3", "space_group": "P2_13", "share_of_atoms": 0.108, "formation_energy_eV_per_atom": -0.365, "structure_is_from": "the Materials Project"}, {"formula": "ZnO", "space_group": "P6_3mc", "share_of_atoms": 0.054, "formation_energy_eV_per_atom": -1.665, "structure_is_from": "the Materials Project"}], "energy_above_that_mixture_meV_per_atom": 191}, "structure": {"cell": {"a": 15.269, "b": 11.624, "c": 9.585, "beta": 118.58}, "sites": [["Zn", "4a", -0.0021, 0.1787, -0.0049], ["C", "4a", 0.0284, 0.289, 0.6031], ["C", "4a", 0.0409, 0.262, 0.7507], ["C", "4a", 0.1014, 0.0205, 0.4644], ["C", "4a", 0.1007, 0.3568, 0.1876], ["C", "4a", 0.1338, 0.4391, 0.3262], ["C", "4a", 0.1696, 0.1078, 0.5066], ["C", "4a", 0.2039, 0.0843, 0.1877], ["C", "4a", 0.2332, 0.4958, 0.3729], ["C", "4a", 0.2596, 0.0994, 0.6499], ["C", "4a", 0.2767, 0.0007, 0.2408], ["C", "4a", 0.3179, 0.4105, 0.424], ["C", "4a", 0.3521, 0.2323, 0.0033], ["C", "4a", 0.372, 0.2607, 0.155], ["C", "4a", 0.4316, 0.2089, 0.9729], ["O", "4a", 0.0332, 0.2825, 0.1749], ["O", "4a", 0.1345, 0.3613, 0.0941], ["O", "4a", 0.3032, 0.3054, 0.4345], ["O", "4a", 0.403, 0.4503, 0.4547], ["N", "4a", 0.1168, 0.0749, 0.0533], ["N", "4a", 0.3231, 0.191, 0.6966], ["N", "4a", 0.4174, 0.1803, 0.8262], ["N", "4a", 0.4647, 0.2636, 0.2788], ["H", "4a", 0.0305, 0.0255, 0.3561], ["H", "4a", 0.0928, 0.3084, 0.5882], ["H", "4a", 0.0755, 0.5042, 0.2947], ["H", "4a", 0.1141, 0.2616, 0.8543], ["H", "4a", 0.1369, 0.3926, 0.4275], ["H", "4a", 0.1537, 0.1827, 0.4312], ["H", "4a", 0.2155, 0.163, 0.255], ["H", "4a", 0.2314, 0.4534, 0.7756], ["H", "4a", 0.2517, 0.4448, 0.9716], ["H", "4a", 0.2761, 0.2306, 0.908], ["H", "4a", 0.3189, 0.2446, 0.6083], ["H", "4a", 0.3118, 0.2827, 0.1799], ["H", "4a", 0.3454, 0.0131, 0.3505], ["H", "4a", 0.4736, 0.1882, 0.7969]], "relaxed_in": "r²SCAN+rVV10", "before_relaxation": {"source": "a measured one from the Crystallography Open Database", "space_group": "Cc", "cell": {"a": 15.481, "b": 12.244, "c": 9.472, "beta": 118.61}, "sites": [["Zn", "4a", 0, 0.1845, 0], ["C", "4a", 0.0235, 0.2963, 0.5955], ["C", "4a", 0.038, 0.2669, 0.7425], ["C", "4a", 0.0957, 0.0135, 0.4706], ["C", "4a", 0.1046, 0.3556, 0.1885], ["C", "4a", 0.1386, 0.4351, 0.3272], ["C", "4a", 0.1624, 0.0963, 0.5097], ["C", "4a", 0.2025, 0.0874, 0.1868], ["C", "4a", 0.2393, 0.4844, 0.3763], ["C", "4a", 0.2531, 0.0872, 0.6462], ["C", "4a", 0.2734, 0.0062, 0.237], ["C", "4a", 0.3204, 0.4006, 0.432], ["C", "4a", 0.352, 0.2302, 0.0004], ["C", "4a", 0.3738, 0.2605, 0.1534], ["C", "4a", 0.4264, 0.2014, 0.9655], ["O", "4a", 0.0354, 0.2885, 0.1766], ["O", "4a", 0.139, 0.353, 0.0971], ["O", "4a", 0.3033, 0.3035, 0.4442], ["O", "4a", 0.4035, 0.433, 0.4608], ["N", "4a", 0.1148, 0.0794, 0.059], ["N", "4a", 0.3162, 0.1748, 0.6898], ["N", "4a", 0.4107, 0.1667, 0.8188], ["N", "4a", 0.4658, 0.2625, 0.2762], ["H", "4a", 0.0346, 0.021, 0.3795], ["H", "4a", 0.0765, 0.3148, 0.5798], ["H", "4a", 0.0908, 0.4936, 0.2974], ["H", "4a", 0.1023, 0.2668, 0.8266], ["H", "4a", 0.1408, 0.3975, 0.419], ["H", "4a", 0.1471, 0.1583, 0.4453], ["H", "4a", 0.2175, 0.1515, 0.2467], ["H", "4a", 0.2367, 0.4761, 0.7855], ["H", "4a", 0.2548, 0.4634, 0.9623], ["H", "4a", 0.2869, 0.2289, 0.9195], ["H", "4a", 0.2971, 0.235, 0.637], ["H", "4a", 0.3224, 0.2805, 0.1727], ["H", "4a", 0.3333, 0.0147, 0.3301], ["H", "4a", 0.458, 0.1404, 0.8061]]}}, "measured": ["Measured at an unlisted temperature: a = 15.481 Å, b = 12.244 Å, c = 9.472 Å and β = 118.61° (Guo et al., Inorganic chemistry, 2014; COD 4338121). The relaxed volume is 5.2% smaller. In the measured cell, the relaxed fractional coordinates put every atom but H within 0.22 Å of its measured place, and every H within 0.65 Å. A measured place of H is often rough, above all where it was found with X-rays, which hardly see H and put it too near the atom that it is bonded to."], "notes_on_the_results": {"notes": ["DFT reaches this structure both by itself and after a learned potential has taken the relaxation's first steps. No distortion of lower symmetry was looked for, except any that an order of spins or orbitals brings, so the crystal may be unstable against one.", "Its volume ends 5% smaller than in the measured structure from which it began.", "No moments survive from a start with parallel spins.", "The band gap is direct, at Γ."]}, "run_times": {"relaxation_and_ground_state": ["The learned potential PET-MAD, first guess at the structure, which DFT may not use (74 atoms): 60 s on 4 vCPUs (AMD EPYC).", "r²SCAN+rVV10 single point, 3 runs (74 atoms): from 25 s (18 k-points, spin-polarised) to 36 s (60 k-points) on 16 vCPUs (AMD EPYC), summing to 90 s.", "r²SCAN+rVV10 relaxation, 3 runs (74 atoms): from 25 s (12 k-points, 10 steps) to 59 s (18 k-points, 11 steps) on 16 vCPUs (AMD EPYC), summing to 2.1 min.", "r²SCAN+rVV10 single point with band energies, 2 runs (74 atoms, 18 k-points): 16 s (bands at 6 k-points) and 55 s (bands at 58 k-points) on 16 vCPUs (AMD EPYC).", "Together these used 81 vCPU-minutes."]}}